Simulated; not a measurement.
{"formula": "La3Se4", "space_group": "I-43d", "property": "surface energy and work function", "of": {"face": "(1 0 0)", "terminations": ["half a plane of Se, with La at 0.45 Å beneath it as cut", "half a plane of Se, with 2 La at 0.68 Å beneath it as cut"]}, "method": {"name": "r²SCAN+rVV10 on a slab", "program": "dft", "known_error": "In our r²SCAN tests, work functions were 0.2 eV too low on average and up to 0.7 (37 faces of 16 crystals), and five elements' mean surface energies within 21% of measurement; compounds' are untested."}, "notes": ["The surface stress is rough: in our test on one face of a metal, it went from 0.8 to 1.9 N/m with the mesh and the thickness.", "The cut leaves half of one plane on each side, and a face that ends in a whole plane can have very different values.", "The cut breaks 19.5 La–Se (3.06 to 3.22 Å) bonds per nm², for the two new faces together.", "The slab's two sides differ, so its energy and stress are their means, and any pair of numbers is in the order of the terminations.", "The slab is bare and stoichiometric. A learned potential (PET-OMat) chose its cut and starting positions, from which r²SCAN+rVV10 relaxed it, with its middle held. A reconstruction may have been missed, and no other thickness was tried."], "caution": "Some of these results are doubtful; see the notes after them.", "values": {"mean_surface_energy_J_per_m2": 0.82, "work_function_eV": [2.9, 2.53], "mean_tensile_surface_stress_averaged_over_directions_N_per_m": 0.5, "outer_atoms_move_out_from_slab_middle_A": [{"Se": -0.1}, {"Se": -0.41}]}, "structure": {"cell": {"a": 9.057}, "sites": [["La", "12a", 0.375, 0, 0.25], ["Se", "16c", 0.0752, 0.0752, 0.0752]], "relaxed_in": "r²SCAN+rVV10", "starting_structure": "a measured one from the Crystallography Open Database", "slab": {"atoms": 42, "thickness_A": 13.6, "surface_cell": {"a": 9.06, "b": 9.06, "gamma": 90.0}}}, "ground_state": {"method": "r²SCAN+rVV10", "program": "dft", "energy_above_hull_meV_per_atom": 6, "magnetic_order": "none"}, "notes_on_the_results": {"notes": ["Relaxing forms new La–Se bonds of 3.34 Å in place of severed ones.", "It moves Se atoms by up to 1.8 Å, so the values are of a face that has rearranged, and may no longer end as it was cut.", "Another cut of this face gives 0.9 J/m², as the mean of its two sides.", "Another cut of this face gives 0.91 J/m²."]}, "run_times": {"this_property": ["The learned potential PET-OMat, first guess at the structure, which DFT may not use (14 atoms): 7 s on 4 vCPUs (Intel Xeon).", "The learned potential PET-OMat, screening and relaxations of candidate slabs, 3 runs (at most 112 atoms): from 54 s (1 face) to 3.4 min (9 faces) on 16 vCPUs (AMD EPYC), summing to 5.8 min.", "r²SCAN+rVV10 relaxation in a fixed cell, 8 runs (cell with vacuum): from 67 s (28 atoms, 25 k-points, 5 steps) to 3.4 min (56 atoms, 15 k-points, 6 steps) on 16 vCPUs (AMD EPYC), summing to 16 min.", "r²SCAN+rVV10 single point, 12 runs: from 57 s (14 atoms, 540 k-points) to 4.1 min (56 atoms, 28 k-points, cell with vacuum) on 16 vCPUs, summing to 24 min.", "Together these used 12 vCPU-hours.", "These runs were for 8 cuts of its faces together."]}}